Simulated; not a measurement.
{"formula": "SrNiSn4", "space_group": "Cmcm", "property": "electric field gradients and quadrupole couplings", "method": {"name": "r²SCAN", "program": "our DFT code", "known_error": "In our tests on 74 crystals, 83 quadrupole couplings of various elements lay typically 10% from the measured ones, and within 25% four times in five, though small ones can be far off."}, "notes": ["The gradients are for atoms at rest. Vzz is the tensor's principal value of largest size. A coupling is the size of eQVzz/h, for the isotope's tabulated quadrupole moment Q (Stone, IAEA, INDC(NDS)-0833, 2021). A site's number counts its element's sites in the structure's order.", "Spin–orbit coupling is left out, which can move the gradients at and beside Sn. In our tests it moved some heavy elements' by next to nothing, and Bi's in Bi₂Se₃ by over half.", "The gradient at Ni is less sure than the known error says. In our repeats of gradients over 0.3 × 10²¹ V/m² that passed our other checks, our DFT code's and VASP's sizes differed by over a quarter at 17 of 48 sites of Ni and 12 of 44 of Ir, against 4% of all others.", "The remaining notes are on the crystal's structure and ground state.", "r²SCAN puts grey tin, the reference for Sn, about 0.1 eV per atom too far below white tin, the metal (against the real difference in Mehl et al., arXiv:2010.07168). So a metal's formation energy can be about 0.1 eV too high for each Sn atom, as our fit to measured intermetallics also finds, with a wide scatter. That changes its energy above the hull only where elemental Sn is a competing phase."], "caution": "Some of these results are doubtful; see the notes after them.", "structure": {"cell": {"a": 4.446, "b": 18.52, "c": 7.166}, "sites": [["Sr", "4c", 0, 0.3849, 0.25], ["Ni", "4c", 0, 0.7131, 0.25], ["Sn", "4a", 0, 0, 0], ["Sn", "4c", 0, 0.5747, 0.25], ["Sn", "8f", 0, 0.193, 0.0403]], "relaxed_in": "r²SCAN", "starting_structure": "a calculated one from the Alexandria database"}, "values": {"sites": {"Sr": {"Vzz_1e21_V_per_m2": -1.76, "asymmetry": 0.62, "isotope": "87Sr", "quadrupole_coupling_size_MHz": 13.0, "highest_NQR_line_MHz": 2.1}, "Ni": {"Vzz_1e21_V_per_m2": -0.8, "asymmetry": 0.33, "Vzz_axis": "along c", "isotope": "61Ni", "quadrupole_coupling_size_MHz": 3.14, "highest_NQR_line_MHz": 1.6}, "Sn1": {"Vzz_1e21_V_per_m2": 10.4, "asymmetry": 0.17}, "Sn2": {"Vzz_1e21_V_per_m2": 11.9, "asymmetry": 0.9}, "Sn3": {"Vzz_1e21_V_per_m2": 9.95, "asymmetry": 0.12}}}, "ground_state": {"method": "r²SCAN", "program": "our DFT code", "energy_above_hull_meV_per_atom": 68, "magnetic_order": "none"}, "notes_on_the_results": {"notes": ["At Ni, a coarser mesh of k-points changes the gradient by 19%.", "By Löwdin's projections, Ni's d orbitals hold 8.95 electrons, and dxy + dx²−y² − (dxz + dyz)/2 − dz² is −0.03, with z along the axis of Vzz. These counts move charge from anions to cations, so they compare only between sites with like neighbours, and to about 0.03 electron. A positive imbalance makes Vzz more positive, but uneven p orbitals, which aren't counted, often outweigh it.", "At Sr, Sn1, Sn2 and Sn3, a coarser mesh of k-points may change the gradient by up to a quarter, or by 0.04 × 10²¹ V/m² where it is small.", "Where the asymmetry is near 1, Vzz's sign and axis say little."]}, "run_times": {"this_property": ["Our DFT code, r²SCAN single point with electric field gradients, 2 runs (12 atoms): 32 s (756 k-points) and 33 s (360 k-points) on 16 vCPUs (Intel Xeon).", "Our DFT code, r²SCAN single point (12 atoms, 360 k-points): 30 s on 16 vCPUs (Intel Xeon).", "Together these used 25 vCPU-minutes."]}}